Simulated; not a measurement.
{"formula": "Ba2ZnIn7", "space_group": "P-4m2", "property": "plasma frequency and Fermi velocity", "method": {"name": "r²SCAN", "program": "The DFT code and BoltzTraP2 26.3.1", "known_error": "In our tests on 28 metals, its plasma frequencies missed the measured ones by 13% in the median and were mostly too high, most of all in the magnets Fe and FeSn, at 1.7 and 2.6 times the measured."}, "notes": ["BoltzTraP2 interpolated the bands from 1176 irreducible k-points. The sums over the Fermi surface are at 300 K, without spin–orbit coupling. The plasma frequency is Drude's, unscreened. All electrons are taken to have one mean free path λ, which isn't calculated. Correlations that make electrons heavier are left out."], "values": {"plasma_frequency_eV": 3.79, "rms_fermi_velocity_1e5_m_per_s": 7.14, "resistivity_times_mean_free_path_1e-16_ohm_m2": 26.8, "lowest_plasma_frequency_eV": 2.55, "highest_plasma_frequency_eV": 4.28, "resistivity_times_mean_free_path_along_best_axis_1e-16_ohm_m2": 22.2, "resistivity_times_mean_free_path_along_worst_axis_1e-16_ohm_m2": 46.5}, "structure": {"cell": {"a": 4.92, "c": 12.024}, "sites": [["Ba", "2g", 0, 0.5, 0.2432], ["Zn", "1a", 0, 0, 0], ["In", "1b", 0.5, 0.5, 0], ["In", "1c", 0.5, 0.5, 0.5], ["In", "1d", 0, 0, 0.5], ["In", "2g", 0, 0.5, 0.6383], ["In", "2g", 0, 0.5, 0.8749]], "relaxed_in": "r²SCAN", "starting_structure": "a calculated one from the Alexandria database"}, "ground_state": {"method": "r²SCAN", "program": "dft", "energy_above_hull_meV_per_atom": 20, "magnetic_order": "none"}, "notes_on_the_results": {"notes": ["The plasma frequency is 4.28 eV in the ab plane and 2.55 along c, with a root mean square of 3.79. On their own k-mesh, these sums have 0.31 states per eV and atom at the Fermi level.", "The resistivity times λ is 22.2 × 10⁻¹⁶ Ω m² in the ab plane and 46.5 along c, with a harmonic mean of 26.8."]}, "run_times": {"this_property": ["r²SCAN single point with band energies (10 atoms, 144 k-points, bands at 40 k-points): 22 s on 4 vCPUs (AMD EPYC).", "r²SCAN single point with band energies, 8 runs (10 atoms, 144 k-points): from 15 s (bands at 84 k-points) to 72 s (bands at 1,176 k-points) on 16 vCPUs (AMD EPYC), summing to 5.3 min.", "BoltzTraP2, band interpolation and Boltzmann transport, 5 runs (10 atoms): from 4 s (6 bands, 192 irreducible k-points) to 12 s (6 bands, 1,176 irreducible k-points) on 4 vCPUs (Intel Xeon), summing to 33 s.", "Together these used 88 vCPU-minutes."]}}